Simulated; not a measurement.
{"formula": "Zn3WN4", "space_group": "Pmn2_1", "property": "point defect", "of": {"defect": "W vacancy"}, "method": {"name": "HSE06 supercell at one k-point, with the atoms held where r²SCAN left them after a search in PBEsol, and corrected for its size", "program": "VASP 6.6.1, with our DFT code for the band gap and the permittivities, and pydefect 0.10.1 for the correction", "known_error": "This sort of defect wasn't checked systematically, but donors' levels deeper than 0.1 eV were 0.3 eV from measured ones on average, and anion vacancies' 0.5 eV."}, "notes": ["Charges from +4 to −6 were calculated, in a supercell of 64 atoms whose images lie 10.1 Å apart. There, at one mean-value k-point, away from Γ, VASP relaxed 92 defect structures with PBEsol, and then, with r²SCAN, the best at each charge that the defect held. A relaxation stops, often at its first step in the second functional, once it is predicted to gain under 4 meV more in the first or 8 meV in the second, and that gain is counted. One that runs out of steps may have up to 50 meV left. The size correction (after Kumagai and Oba) uses a static permittivity of 11.4 to 13.6 by axis.", "At a charge of −4 or above, the vacancy's holes can bond the anions around it in many ways. So further starting structures brought those anions together, or moved one towards the empty site. The most promising new structures, if any, were also relaxed in r²SCAN, and count where it finds them clearly lower. A still lower one isn't ruled out.", "The remaining notes are on the crystal's structure and ground state.", "The gap in r²SCAN is typically 20 to 30% too narrow, by our tests."], "caution": "Some of these results are doubtful; see the notes after them.", "structure": {"cell": {"a": 6.514, "b": 5.634, "c": 5.309}, "sites": [["Zn", "2a", 0, 0.1676, 0], ["Zn", "4b", 0.2487, 0.3324, 0.4993], ["W", "2a", 0, 0.83, 0.5], ["N", "2a", 0, 0.1433, 0.6163], ["N", "2a", 0, 0.8292, 0.1498], ["N", "4b", 0.2366, 0.6735, 0.6159]], "relaxed_in": "r²SCAN", "starting_structure": "a calculated one from the Materials Project"}, "values": {"host_band_gap_eV": 3.84, "stable_charges": null, "transition_levels": [{"charges": "+4/+2", "above_valence_band_eV": 0.44, "below_conduction_band_eV": 3.41}, {"charges": "+2/0", "above_valence_band_eV": 1.78, "below_conduction_band_eV": 2.07}, {"charges": "0/-1", "above_valence_band_eV": 2.68, "below_conduction_band_eV": 1.17}, {"charges": "-1/-2", "above_valence_band_eV": null, "below_conduction_band_eV": null}]}, "ground_state": {"method": "r²SCAN", "program": "our DFT code", "energy_above_hull_meV_per_atom": 0, "magnetic_order": "none"}, "notes_on_the_results": {"notes": ["VASP then ran HSE06 on twelve of the defect's structures and on the perfect cell, with the atoms held. Those are the states that were stable in r²SCAN or might become so, and the hybrid hasn't tested any other charge. The valence-band top is the perfect cell's highest level, moved by r²SCAN's step from its k-point to the true top, and the gap of 3.8 eV is HSE06's by our DFT code. These values leave out spin–orbit coupling, which hardly changes the ground state's gap.", "A hybrid can put a charge's structures and spins in another order than r²SCAN does, and tends to favour bonds between anions. So any other one that r²SCAN had relaxed was to be repeated too, if by r²SCAN's differences of energy it would come within 0.2 eV of being stable in HSE06, or within 0.8 eV where it has more such bonds than r²SCAN's choice. None came so near.", "The level (+4/+2) lies 0.44 eV above the valence-band top and 3.41 eV below the conduction-band bottom. It takes more than one electron at once (negative U), and there the charge +3 lies 0.70 eV higher. (+2/0) lies 1.78 eV above the valence-band top and 2.07 eV below the conduction-band bottom. It takes more than one electron at once (negative U), and there the charge +1 lies 0.28 eV higher. (0/−1) lies 2.68 eV above the valence-band top and 1.17 eV below the conduction-band bottom.", "At a charge of −2, one N atom nearby moves 2.1 Å, into the empty site, and then has 3 N at 1.50 Å. At a charge of −1, with one unpaired electron and 52% of the atoms' spin on one N, one N atom nearby moves 2.4 Å, into the empty site, and then has 3 N at 1.42 Å. At a charge of 0, one N atom nearby moves 2.5 Å, into the empty site, and then has 3 N at 1.35 to 1.38 Å. At a charge of +2, one N atom nearby moves 2.5 Å, into the empty site, and then has 3 N at 1.35 to 1.38 Å. At a charge of +4, one N atom nearby moves 1.4 Å, and then has 1 N at 1.12 Å, while 2 other N atoms move 1.1 Å, and 4 atoms have between them formed 2 N–N bonds of 1.12 to 1.24 Å.", "At a charge of 0, HSE06 leaves a force of 1.1 eV/Å, net of any in the perfect cell, on an atom, so that state might gain up to some tenths of an eV by relaxing.", "At a charge of −2, −1, 0 and +2 it has in effect become N on W's site beside a vacancy of N. No barrier to that change was calculated, so a plain vacancy may persist, with other levels. Only the nearest neighbours are listed, so longer bonds may be left out.", "The study in r²SCAN has these doubts, which the hybrid hasn't tested. With the Fermi level at the conduction-band bottom, Zn on W's site and a distant vacancy of Zn together cost 5.6 eV less, so there this vacancy may turn into such a pair.", "HSE06 often makes so wide a gap too narrow, by a few tenths of an eV or, in the widest, by over 2 eV, so levels may lie further from one edge or both than is given, and one just inside the true gap may be missed.", "Separate calculations, on this crystal or similar ones, suggest that, at a charge of −3, −4, −5 or −6, the vacancy may have a lower structure than this search found, in which an atom of another element has left its own site for the empty one. So the values that this is estimated to change most aren't given, and others may be off by some tenths of an eV. The other values and notes are for the structures that were found, which may persist behind a barrier that wasn't calculated."]}, "run_times": {"this_property": ["Our DFT code, r²SCAN single point (16 atoms, 48 k-points): 11 s on 4 vCPUs (AMD EPYC).", "Our DFT code, HSE06 single point with band energies (16 atoms, 54 k-points, bands at 6 k-points): 1.8 min on 16 vCPUs (AMD EPYC).", "Our DFT code, r²SCAN single point with band energies (16 atoms, 108 k-points, bands at 4 k-points): 21 s on 4 vCPUs (AMD EPYC).", "Our DFT code, r²SCAN DFPT Γ-point phonons, permittivity and Born charges with their ground state (16 atoms, 48 k-points, further k-points of its own for the field's response): 45 s on 16 vCPUs (AMD EPYC).", "pydefect, finite-size charge corrections, 115 runs: 2 to 3 s each on 4 vCPUs, summing to 4.3 min.", "Its runs, timed or not, include those on the perfect crystal, and the semilocal search for the defect's structures."]}}